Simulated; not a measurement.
{"fragment": "Co(iPr-dad)", "formula": "CoC8H16N2", "abbreviations": {"iPr-dad": "1,4-diisopropyl-1,4-diazabutadiene, C8H16N2"}, "face": "CoSi(100)", "about": "Part of a network of reactions for the thermal atomic layer deposition of CoSi on itself. The slab was cut from the crystal at rev-vdW-DF2's lattice (a = 4.419 Å), and is 7.5 Å thick, with its lowest 50% of atoms held and Co and Si outermost. In rev-vdW-DF2 it had the lowest surface energy, by only 1 to 3%, of 29 endings of 6 low-index faces that aren't polar, each in its smallest cell, at chemical potentials midway between those of the film's equilibria with its two neighbouring solids. In rev-vdW-DF2's tests of this slab with Cl, CO and an adatom, a finer k-mesh than the energies' moved an energy of adsorption by up to 0.008 eV (0.5%), a wider cell (where the site was the same) by 0.005 eV (0.3%), and more held layers by 0.01 eV (0.7%), where the percentages are of those energies' mean size. The clean slab has no moment in rev-vdW-DF2, but r²SCAN+rVV10 has a magnetic state that is 20 meV an atom lower, which isn't used.", "method": "Plane-wave PAW DFT. rev-vdW-DF2 made the structures and vibrations, from starts that learned potentials proposed, and r²SCAN+rVV10, optB88-vdW and RPBE are single points on those structures. optB88-vdW is close kin to rev-vdW-DF2, so their agreement shows little, and RPBE has no dispersion, so it binds large fragments too weakly. A star marks what is adsorbed. Each fragment is alone in its cell on a clean face, where a film that grows is crowded and rough. Energies are electronic, with no zero-point energy unless they say so. The slab is Co64Si64, with its lowest 64 atoms held, in a cell of 1.56 nm² by 25 Å, with a dipole correction. Its k-mesh is 2×2 shifted for structures and 2×2 shifted for energies, which are extrapolated from a Gaussian smearing of 0.2 eV. Each energy had a search for lower electronic states. rev-vdW-DF2's also tested for a magnet, and the other methods have spin only where it found one. Free molecules and solids were relaxed in rev-vdW-DF2 too, in cells and meshes of their own, and each method has one cutoff for them and the slab. Atoms count as bonded within 1.22 times the sum of their covalent radii plus 0.1 Å, and hollows of different stacking aren't told apart. Wavenumbers are with the slab held still, so by the reduced mass the stretch of a bond to one of its atoms is too low, by up to about half where that atom is much the lighter.", "search": "The learned potential PET-MAD relaxed 112 starts, which were made by docking it at random sites. It then tried 96 changes to the lowest. Another learned potential relaxed 144 more starts. DFT relaxed 4 of the proposed structures.", "known_errors": ["Against 9 binding energies of H, O and small molecules on Ru, Rh and Ir, derived from measurements, the mean absolute error was 0.33 eV (29% of the mean size) in rev-vdW-DF2, 0.49 (43%) in r²SCAN+rVV10, 0.33 (29%) in optB88-vdW and 0.29 (25%) in RPBE. In rev-vdW-DF2, all of them were too strong. RPBE's error is mostly that of NH₃ and two alkanes, which it binds too weakly or not at all. In rev-vdW-DF2, 7 differences between them of over 0.2 eV (0.61 on average) were 25% off, and 100% had the right sign. So rev-vdW-DF2 missed our pass mark (0.2 eV and 25%, with differences under 50% off and 85% right in sign). Trends between faces are barely tested. No measured case had a halogen, a precursor or a large ligand, or was on Mo or a compound.", "In all 26 whole reactions that were checked against tabulated enthalpies (of metal halides, carbonyls and RuO₄), all four methods put the way from the gaseous precursor to the film too far uphill, by a mean 1.6 to 1.9 eV a molecule (47% to 57% of the mean size). Their spread doesn't show this error, and how it's shared among the steps is unknown.", "A random 75 early fragments were searched again, about three times as hard and from another seed. In rev-vdW-DF2 that found a state over 0.1 eV lower (3% of a mean formation energy) in 6 of them, by at most 0.8 eV. The larger ones among them had had about 50 to 65 starts on PET-MAD, where later ones have 112."], "first_starts_that_became_something_else_on_PET-MAD": {"CoH(CH3CH(CH3)NCHCNCH(CH3)CH3)*": 5, "Co(CH3CH(CH3)NCHCNCH(CH3)CH3)* + H*": 5}, "formation_energy_eV": {"reaction": "Co(solid) + 8 CH4(g) + 2 NH3(g) → Co(iPr-dad)* + 11 H2(g)", "rev-vdW-DF2": 5.84, "r²SCAN+rVV10": 6.92, "optB88-vdW": 5.66, "RPBE": 9.22, "range": "3.56 eV, 52% of their mean size (1.26 eV without RPBE)", "signs": "agree"}, "in_rev-vdW-DF2": {"bonded": "Co to 3 Co and 2 Si; N to 1 Co; N to 1 Co and 1 Si", "bonds_to_the_slab_Å": {"Co1–Si(s)": [2.2, 2.25], "Co1–Co(s)": [2.47, 2.6, 2.79], "N12–Co(s)": [1.98], "N17–Si(s)": [1.81], "N17–Co(s)": [2.14]}, "own_bonds_Å": {"C2–C6": 1.53, "C6–C8": 1.53, "Co1–N12": 2.06, "C6–N12": 1.5, "Co1–C13": 1.98, "N12–C13": 1.37, "Co1–C15": 2.15, "C13–C15": 1.42, "C15–N17": 1.46, "N17–C18": 1.51, "C18–C20": 1.52, "C18–C24": 1.53}, "bader_charge_e": -1.05, "bader_charges_e": {"Co1": 0.03, "C2": 0.01, "C6": 0.31, "C8": 0.02, "N12": -1.03, "C13": 0.3, "C15": 0.21, "N17": -1.33, "C18": 0.3, "C20": 0.02, "C24": 0.02}, "work_function_eV": {"clean": 4.79, "with_it": 4.02}, "d_band_centre_of_the_bonded_atoms_when_clean_eV": -1.12, "moment_of_the_cell_μB": 1.42, "largest_move_of_a_slab_atom_Å": 0.22, "wavenumbers_cm-1": "65 79 87 92 98 112 148 165 183 196 212 220 230 242 254 263 276 284 332 346 393 417 452 498 510 566 608 686 779 818 824 869 899 902 910 921 925 926 961 1065 1101 1109 1112 1142 1152 1170 1231 1292 1305 1330 1335 1344 1345 1362 1363 1373 1412 1423 1426 1429 1432 1441 1445 1451 1455 2874 2926 2928 2934 2938 2954 2994 2996 3001 3002 3004 3006 3009 3011 3015 3038", "poses_and_their_eV_above_it_on_the_structures_mesh": [["Co to 3 Co and 2 Si; N to 1 Co; N to 1 Co and 1 Si", 0.0], ["Co to 2 Co and 2 Si; N to 1 Co; C to 1 Si", 0.05], ["Co to 2 Co and 2 Si; N to 1 Si; C to 1 Co", 0.15], ["Co to 3 Co and 2 Si; N to 1 Co (×2)", 0.31]], "structure_Å": "Co1 0.00 0.00 1.12; C2 1.70 -1.76 3.67; H3 2.57 -2.37 3.97; H4 1.21 -1.42 4.60; H5 2.07 -0.88 3.13; C6 0.80 -2.61 2.78; H7 1.44 -3.05 2.00; C8 0.12 -3.74 3.56; H9 -0.53 -3.33 4.35; H10 -0.50 -4.36 2.89; H11 0.87 -4.38 4.03; N12 -0.24 -1.84 2.03; C13 -0.83 -0.81 2.72; H14 -0.38 -0.51 3.67; C15 -1.87 0.02 2.20; H16 -2.04 0.93 2.78; N17 -3.08 -0.46 1.55; C18 -4.13 -0.93 2.52; H19 -4.98 -1.21 1.88; C20 -4.58 0.20 3.45; H21 -4.83 1.10 2.88; H22 -3.82 0.45 4.20; H23 -5.49 -0.12 3.99; C24 -3.69 -2.17 3.29; H25 -3.36 -2.96 2.60; H26 -4.53 -2.56 3.87; H27 -2.87 -1.95 3.99; Co(s) -1.32 0.17 -0.96; Si(s) 0.89 -0.79 -0.79; Si(s) 0.31 1.95 0.14; Co(s) -0.59 -2.34 0.15; Co(s) 2.43 0.77 -0.01; Si(s) -2.74 -1.37 0.02; Co(s) -3.78 0.86 0.02"}, "notes_on_the_results": {"doubts": ["It has a moment, but r²SCAN+rVV10 would make the whole slab a magnet. So that method ran without spin, and its energy includes rev-vdW-DF2's change with spin, of -0.02 eV."]}, "run_times": ["a search for a fragment's poses with the learned potential PET-MAD (155 atoms): 1,173 s on 16 vCPUs (AMD EPYC).", "relaxations with a learned potential, and not DFT (155 atoms): 37 s on one shared H100.", "rev-vdW-DF2 relaxation of a slab, 5 runs (128 to 155 atoms): 64 to 2,114 s each on 16 vCPUs (AMD EPYC, Intel Xeon).", "rev-vdW-DF2 single point on a slab, with a search for lower electronic states, 5 runs (128 to 155 atoms): 49 to 1,913 s each on 16 vCPUs (AMD EPYC).", "r²SCAN+rVV10 single point on a slab, with a search for lower electronic states, 2 runs (128 to 155 atoms): 196 to 220 s each on 16 vCPUs (AMD EPYC).", "optB88-vdW single point on a slab, with a search for lower electronic states, 2 runs (128 to 155 atoms): 63 to 583 s each on 16 vCPUs (AMD EPYC).", "RPBE single point on a slab, with a search for lower electronic states, 2 runs (128 to 155 atoms): 44 to 1,568 s each on 16 vCPUs (AMD EPYC, Intel Xeon).", "rev-vdW-DF2 force constants of an adsorbate by finite differences in the DFT code, 5 runs (155 atoms): 1,387 to 4,183 s each on 16 vCPUs (AMD EPYC, Intel Xeon)."]}